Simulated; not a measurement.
{"formula": "AlAs", "space_group": "F-43m", "property": "the bulk modulus, at the volume where the RPA's energy is least", "method": {"name": "the RPA on the bulk modulus, starting from the crystal as relaxed in r²SCAN", "program": "VASP 6.6.1; our DFT code", "by_quantity": ["bulk modulus: RPA"], "in_general": "Exact exchange plus correlation in the random-phase approximation (RPA), on r²SCAN's orbitals, at five volumes, without vibrations. The ground state's own method gives the curve's shape. Against measurements listed by Goldzak et al. (2022) and Levämäki et al. (2014), it missed on average by 2% for seven simple insulators, 4% for ten nonmagnetic transition metals and 7% for five soft metals. r²SCAN missed by 3, 8 and 6%. VASP gives the exchange and correlation energies, or our DFT code for a soft metal, and in a check the other repeats them. Our own scripts choose the cells, combine and extrapolate the runs, and fit the curve.", "caveats": ["The error is judged from the energies' scatter and their changes with the settings, and from the error of the volume, on which a modulus depends steeply. It leaves out the RPA's own error."]}, "notes": ["VASP calculated the energy by the RPA, with exact exchange, on r²SCAN's orbitals, at 18.74, 20.71, 22.89, 25.29 and 27.95 Å³ per atom.", "The error is judged from the energies' scatter and their changes with the settings, and from the error of the volume, on which a modulus depends steeply. It leaves out the RPA's own error. The calculations went as far as 125 k-points."], "caution": "Some of these results are doubtful; see the notes after them.", "values": {"bulk_modulus_by_the_RPA_in_GPa": 76}, "structure": {"cell": {"a": 5.678}, "sites": [["Al", "4a", 0, 0, 0], ["As", "4c", 0.25, 0.25, 0.25]], "relaxed_in": "r²SCAN", "starting_structure": "a measured one from the Crystallography Open Database"}, "notes_on_the_results": {"notes": ["Bulk modulus by the RPA: 76 ± 7 GPa, at zero pressure and without vibrations. That is at 23.24 Å³ per atom, where its energy is least.", "From the same cells r²SCAN gives 76 GPa, at its own 22.89 Å³ per atom, and 71 at the RPA's volume.", "At those volumes the RPA's energy lies 297, 81, 0, 34 and 163 meV per atom above the lowest of them, and r²SCAN's figures are 250, 58, 0, 51 and 187.", "r²SCAN's curve is scaled and tilted to fit the RPA's energies, which scatter about it by 2.7 meV per atom. The symmetry is kept, so nothing here tests whether the crystal is stable.", "The correlation of the outer core of aluminium and arsenic is left out. In our earlier tests, on PBE's orbitals, that left the volume too large by 0.7% in AlP, 1.1% in AlN and 2.5% in AlAs, and the error allows for it."], "on_the_method": {"caveats": ["The correlation of the outer core of aluminium and arsenic is left out. In our earlier tests, on PBE's orbitals, that left the volume too large by 0.7% in AlP, 1.1% in AlN and 2.5% in AlAs, and the error allows for it."], "uncertainty_of_the_calculation": {"bulk modulus": "6.8 GPa"}}}, "run_times": {"this_calculation": ["Our DFT code, r²SCAN relaxation in a fixed cell, 5 runs (2 atoms, 9×9×9 k-mesh, 1 step): 2 to 3 s each on 4 vCPUs (Intel Xeon), summing to 13 s."]}}